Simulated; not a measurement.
{"formula": "Na3Tl3CoO8", "space_group": "R-3m", "property": "Bader charges", "method": {"name": "r²SCAN, with Bader's analysis of the density", "program": "our DFT code", "known_error": "In our tests on over 100 crystals, our DFT code's and VASP's mean charges of an element differed by 0.01 e in the median, and by about 0.3 e at most, in perchlorates, where our DFT code's match a calculation with all the electrons."}, "notes": ["Sites are numbered by element in the order of the structure's list, and are given only where an element's atoms differ by 0.05 e or more.", "A Bader charge is not an oxidation state: in a salt it's usually smaller, and in an alloy it also counts how the atoms share the space.", "Our own script averages the atoms' charges, and gives any maximum of the density on a bond between two like atoms of a non-metal or metalloid to those atoms.", "The values leave out spin–orbit coupling.", "The remaining notes are on the crystal's structure and ground state.", "r²SCAN can choose the wrong magnetic order, or give one to a crystal that really has none."], "caution": "The crystal's structure or ground state is in some doubt; see the notes after the results.", "values": {"mean_charges_e": {"Na": 0.88, "Tl": 1.51, "Co": 1.66, "O": -1.1}, "charges_of_unlike_sites_e": {"O1": -1.16, "O2": -1.08}, "mean_basin_volumes_Å3": {"Na": 8.2, "Tl": 16.7, "Co": 6.9, "O": 14.5}}, "structure": {"cell": {"a": 6.53, "c": 16.323}, "sites": [["Na", "9d", 0.5, 0, 0.5], ["Tl", "9e", 0.5, 0, 0], ["Co", "3a", 0, 0, 0], ["O", "6c", 0, 0, 0.2566], ["O", "18h", 0.1403, 0.8597, 0.065]], "relaxed_in": "r²SCAN", "starting_structure": "a calculated one from the Alexandria database"}, "ground_state": {"method": "r²SCAN", "program": "our DFT code", "energy_above_hull_meV_per_atom": 56, "magnetic_order": "ferromagnetic", "kind_of_order_is_decided_in_this_method": false}, "notes_on_the_results": {"notes": ["The remaining notes are on the crystal's structure and ground state.", "The magnetic order is undecided, since the lowest states are too close to rank with confidence.", "Without a U, the gap in r²SCAN of a compound with moments on an open d shell can be several times too narrow."]}, "run_times": {"this_property": ["Our DFT code, r²SCAN single point with Bader charges (15 atoms, 6×6×6 k-mesh, spin-polarised): 73 s on 4 vCPUs (Intel Xeon)."]}}